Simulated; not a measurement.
{"formula": "BiAl2SbO8", "space_group": "Cmmm", "property": "phonon spectrum", "method": {"name": "harmonic phonons by finite displacements in r²SCAN", "program": "The DFT code for the forces and phonopy 4.13 for the interpolation, with our own scripts for the force constants and sums", "known_error": "In our tests of r²SCAN on insulators without moments, the highest optical frequency at Γ, without any longitudinal shift, was typically 1.3% from the measured one (91 crystals) and the entropy at 298 K 1.2% (62), with nine in ten within about 6 and 4%, but one soft polar mode was 30% too low."}, "notes": ["The force constants are from frozen waves at 8 distinct wavevectors, on a superlattice that is at least 12 Å across.", "The LO–TO splitting is from Born charges and ε∞ found by perturbation theory with r²SCAN.", "The optical frequencies at Γ are without the shift of the longitudinal modes.", "The sums over the modes are given whether or not the crystal survives to each temperature, and leave out anharmonicity and thermal expansion.", "An instability between the calculated wavevectors could be missed, as could a weak one to a uniform strain.", "The Debye temperature is that of a Debye spectrum with the same mean frequency, and can lie far from the usual one, which rests on the sound waves.", "The dispersion's lines are in the reciprocal axes of the conventional cell, and run from Γ up to the wave that doubles the primitive cell. A point with * is interpolated, which is least sure for the lowest branches, and can make a real mode imaginary. At ζ = 0 the longitudinal modes have their shift for that direction.", "Wavevectors q are in the reciprocal axes of the conventional cell.", "The vibrations are calculated without spin–orbit coupling, which can shift them with such heavy atoms.", "The remaining notes are on the crystal's structure and ground state.", "The gap in r²SCAN is typically 20 to 30% too narrow, by our tests."], "values": {"has_imaginary_modes": false, "highest_frequency_cm-1": 793, "optical_frequencies_at_gamma_cm-1": [106, 148, 154, 209, 277, 282, 287, 295, 306, 309, 327, 333, 366, 394, 408, 425, 428, 431, 445, 497, 533, 556, 570, 578, 587, 612, 623, 642, 642, 670, 700, 732, 778], "highest_longitudinal_frequency_at_gamma_cm-1": 781, "frequencies_at_zone_boundary_cm-1": {"q = (1, 0, 0)": [71, 102, 112, 128, 186, 208, 223, 264, 268, 281, 282, 284, 304, 306, 307, 335, 385, 404, 456, 460, 479, 482, 484, 533, 539, 545, 566, 576, 607, 611, 622, 654, 710, 720, 758, 787], "q = (0, 0, 1/2)": [85, 91, 102, 119, 186, 208, 216, 217, 264, 272, 285, 315, 321, 327, 351, 365, 375, 394, 403, 421, 447, 472, 541, 561, 570, 575, 588, 621, 623, 633, 654, 664, 697, 708, 759, 774], "q = (1, 0, 1/2)": [90, 112, 142, 143, 200, 224, 254, 256, 262, 265, 274, 281, 287, 330, 335, 357, 379, 388, 431, 440, 476, 479, 490, 510, 548, 556, 569, 572, 604, 617, 630, 639, 712, 736, 763, 777], "q = (1/2, 1/2, 0)": [96, 103, 149, 160, 192, 202, 210, 233, 267, 271, 278, 295, 303, 311, 329, 389, 391, 399, 405, 453, 458, 462, 479, 519, 520, 549, 554, 586, 631, 631, 648, 653, 706, 737, 775, 789], "q = (1/2, 1/2, 1/2)": [106, 150, 156, 167, 185, 200, 233, 239, 248, 274, 312, 315, 330, 331, 342, 346, 351, 372, 400, 400, 480, 488, 492, 494, 508, 539, 555, 590, 647, 648, 650, 651, 716, 746, 752, 781]}, "dispersion_cm-1": {"(ζ, 0, 0)": {"ζ = 0": [0, 0, 0, 106, 148, 155, 209, 282, 287, 295, 306, 309, 327, 333, 358, 366, 394, 408, 428, 430, 431, 445, 497, 533, 556, 578, 584, 587, 612, 642, 642, 670, 700, 732, 756, 778], "ζ = 1/2*": [71, 86, 103, 155, 189, 197, 209, 251, 278, 285, 290, 312, 322, 326, 331, 371, 375, 393, 419, 446, 465, 466, 479, 521, 536, 544, 563, 598, 611, 621, 632, 647, 710, 731, 752, 792], "ζ = 1": [71, 102, 112, 128, 186, 208, 223, 264, 268, 281, 282, 284, 304, 306, 307, 335, 385, 404, 456, 460, 479, 482, 484, 533, 539, 545, 566, 576, 607, 611, 622, 654, 710, 720, 758, 787]}, "(0, ζ, 0)": {"ζ = 0": [0, 0, 0, 109, 148, 154, 209, 277, 282, 295, 306, 307, 309, 327, 347, 366, 394, 408, 425, 431, 445, 497, 513, 533, 556, 570, 578, 592, 612, 623, 642, 670, 700, 732, 778, 781], "ζ = 1/2*": [70, 97, 99, 161, 170, 201, 207, 249, 257, 271, 276, 278, 303, 310, 314, 380, 397, 400, 435, 455, 465, 481, 485, 518, 543, 564, 568, 572, 623, 644, 651, 654, 709, 727, 776, 785], "ζ = 1": [71, 102, 112, 128, 186, 208, 223, 264, 268, 281, 282, 284, 304, 306, 307, 335, 385, 404, 456, 460, 479, 482, 484, 533, 539, 545, 566, 576, 607, 611, 622, 654, 710, 720, 758, 787]}, "(0, 0, ζ)": {"ζ = 0": [0, 0, 0, 106, 148, 154, 213, 277, 282, 287, 295, 306, 309, 327, 333, 366, 394, 408, 425, 428, 431, 497, 533, 548, 570, 574, 587, 612, 623, 642, 642, 670, 681, 732, 743, 778], "ζ = 1/4*": [54, 57, 106, 113, 133, 168, 237, 264, 274, 276, 285, 292, 318, 325, 358, 379, 379, 389, 417, 427, 430, 488, 538, 556, 570, 575, 587, 618, 622, 638, 647, 673, 682, 722, 753, 776], "ζ = 1/2": [85, 91, 102, 119, 186, 208, 216, 217, 264, 272, 285, 315, 321, 327, 351, 365, 375, 394, 403, 421, 447, 472, 541, 561, 570, 575, 588, 621, 623, 633, 654, 664, 697, 708, 759, 774]}}, "density_of_states": {"bin_width_cm-1": 40, "percent_of_modes": [0, 1, 5, 5, 4, 6, 8, 9, 6, 6, 5, 5, 5, 7, 5, 6, 5, 3, 5, 4]}, "mean_frequency_cm-1": 420, "mean_frequency_by_element_cm-1": {"Bi": 167, "Al": 378, "Sb": 246, "O": 484}, "debye_temperature_of_the_mean_frequency_K": 806, "widest_gap_cm-1": 0, "zero_point_energy_meV_per_atom": 78.2, "vibrational_free_energy_meV_per_atom": {"50 K": 78, "100 K": 77, "200 K": 71, "298 K": 59, "600 K": -13, "1000 K": -161}, "vibrational_entropy_J_per_K_mol_atoms": {"50 K": 0.6, "100 K": 2.8, "200 K": 9.0, "298 K": 15.1, "600 K": 29.5, "1000 K": 41.4}, "isochoric_heat_capacity_J_per_K_mol_atoms": {"50 K": 1.6, "100 K": 5.4, "200 K": 13.0, "298 K": 17.6, "600 K": 22.6, "1000 K": 24.1}, "isochoric_specific_heat_at_298_K_J_per_g_K": 0.412, "mean_on_site_force_constant_N_per_m": {"Bi": 528, "Al": 249, "Sb": 601, "O": 252}, "rms_displacement_along_one_axis_at_298_K_Å": {"Bi": 0.053, "Al": 0.06, "Sb": 0.049, "O": 0.069}, "rms_displacement_along_one_axis_at_0_K_Å": {"Bi": 0.026, "Al": 0.043, "Sb": 0.028, "O": 0.052}, "rms_displacement_by_axis_at_298_K_Å": {"Bi": {"a": 0.048, "b": 0.064, "c": 0.043}, "Al": {"a": 0.062, "b": 0.059, "c": 0.06}, "Sb": {"a": 0.048, "b": 0.056, "c": 0.043}, "O": {"a": 0.074, "b": 0.071, "c": 0.062}}}, "structure": {"cell": {"a": 6.374, "b": 6.487, "c": 6.188}, "sites": [["Bi", "2a", 0, 0, 0], ["Al", "4l", 0, 0.5, 0.2579], ["Sb", "2d", 0, 0, 0.5], ["O", "4g", 0.321, 0, 0], ["O", "4h", 0.309, 0, 0.5], ["O", "8n", 0, 0.2065, 0.2625]], "relaxed_in": "r²SCAN", "starting_structure": "a calculated one from the Alexandria database"}, "ground_state": {"method": "r²SCAN", "program": "dft", "energy_above_hull_meV_per_atom": 69, "magnetic_order": "none"}, "notes_on_the_results": {"notes": ["The zone's boundary is listed only where a wave doubles the cell. The softest mode there has 78% of its kinetic energy on Bi, 11% on O and 10% on Sb, and moves the atoms mostly along b. Bi moves furthest.", "The spectrum has no gap wider than 6 cm⁻¹."]}, "run_times": {"this_property": ["r²SCAN single point (12 atoms, 256 k-points): 19 s on 4 vCPUs (AMD EPYC).", "r²SCAN single point, 76 runs: from 7 s (12 atoms, 256 k-points) to 1.7 min (48 atoms, 64 k-points) on 16 vCPUs, summing to 34 min.", "r²SCAN DFPT permittivity and Born charges with their ground state (12 atoms, 192 k-points, further k-points of its own for the field's response): 31 s on 16 vCPUs (AMD EPYC).", "phonopy, phonon spectrum and thermal properties from given force constants (12 atoms): 3 s on 4 vCPUs (AMD EPYC).", "phonopy, phonon density of states from given force constants (12 atoms): 2 s on 4 vCPUs (AMD EPYC).", "phonopy, phonon dispersion from given force constants (12 atoms): 2 s on 4 vCPUs (AMD EPYC).", "Together these used 9.1 vCPU-hours."]}}